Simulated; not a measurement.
{"formula": "PtInGa2", "space_group": "Cmcm", "property": "relaxed structure and formation energy", "method": {"name": "r²SCAN", "program": "our DFT code", "known_error": "On alloys and other crystals with few anions or none in our tests, it missed measured formation enthalpies by 0.05 eV per atom and volumes by 1.5% on average. Its competing phases and elements may have used any of our builds. Put on one zero, their energies agreed within 0.13 meV per atom in nine of ten, but about one magnetic run in fifty ended in another state."}, "notes": ["A learned potential took the relaxation's first steps, and DFT finished it. No distortion of lower symmetry was looked for, except any that an order of spins or orbitals brings, so the crystal may be unstable against one.", "The values with spin–orbit coupling rest on a further run, with no atom moved. All the others leave it out. In our tests on six compounds, our DFT code and VASP differed by 0.01 eV per atom on average in the coupling's effect on the formation energy.", "The hull is built from a list of measured and predicted phases of these elements, in the same method. Most of those were relaxed by a learned potential and then loosely by DFT, which in a few left the potential's cell as it was.", "In our tests the cohesive energies of 22 transition metals missed by 0.4 eV per atom on average, and a compound carries its elements' errors in proportion.", "The states at the Fermi level are averaged over about 0.1 eV.", "The formation energy is relative to fcc Pt, tetragonal In and α-Ga.", "Our list of phases has no other structure of this formula, so none was compared."], "values": {"formation_energy_eV_per_atom": -0.433, "energy_above_hull_meV_per_atom": 44, "cohesive_energy_eV_per_atom": 3.87, "band_gap_eV": 0.0, "states_at_fermi_level_per_eV_per_atom": 0.25, "unenhanced_sommerfeld_coefficient_mJ_per_K2_per_mol_of_atoms": 0.59, "density_g_per_cm3": 10.33, "volume_Å3_per_atom": 18.05, "magnetic_order": "none", "formation_energy_with_spin_orbit_eV_per_atom": -0.421, "band_gap_with_spin_orbit_eV": 0.0, "states_at_fermi_level_with_spin_orbit_per_eV_per_atom": 0.25, "dimensions_of_bonding": 3, "is_polar": false, "nearest_neighbours_Å": {"Pt–In": 2.65, "Ga–Ga": 2.66}, "neighbours": {"Pt": "3 In (1 at 2.65 and 2 at 2.77 Å) and 6 Ga (4 at 2.66 and 2 at 2.70 Å)", "In": "3 Pt (1 at 2.65 and 2 at 2.77 Å) and 10 Ga (4 at 3.10, 2 at 3.15 and 4 at 3.23 Å)", "Ga": "3 Ga (1 at 2.66 and 2 at 2.90 Å), 3 Pt (2 at 2.66 and 1 at 2.70 Å) and 5 In (2 at 3.10, 1 at 3.15 and 2 at 3.23 Å)"}, "shortest_distances_of_other_pairs_Å": {"Pt–Pt": 3.89, "In–In": 3.89}, "lowest_mixture_of_other_formulas": [{"formula": "Pt3In8Ga", "space_group": "Pm-3m", "share_of_atoms": 0.375, "formation_energy_eV_per_atom": -0.477, "structure_is_by_analogy": true}, {"formula": "PtGa5", "space_group": "P2_1/m", "share_of_atoms": 0.312, "formation_energy_eV_per_atom": -0.323, "structure_is_from": "the Materials Project"}, {"formula": "PtGa2", "space_group": "Fm-3m", "share_of_atoms": 0.312, "formation_energy_eV_per_atom": -0.63, "structure_is_from": "the Materials Project"}], "energy_above_that_mixture_meV_per_atom": 44}, "structure": {"cell": {"a": 3.891, "b": 9.246, "c": 8.028}, "sites": [["Pt", "4c", 0, 0.2145, 0.25], ["In", "4c", 0, 0.9278, 0.25], ["Ga", "8f", 0, 0.3605, 0.5409]], "relaxed_in": "r²SCAN", "before_relaxation": {"source": "a calculated one from the Alexandria database", "space_group": "Cmcm", "cell": {"a": 3.955, "b": 9.364, "c": 8.061}, "sites": [["Pt", "4c", 0, 0.214, 0.25], ["In", "4c", 0, 0.9271, 0.25], ["Ga", "8f", 0, 0.3607, 0.5422]]}}, "notes_on_the_results": {"notes": ["No moments survive from a start with parallel spins."]}, "run_times": {"relaxation_and_ground_state": ["The learned potential PET-MAD, first guess at the structure, which DFT may not use (8 atoms): 11 s on 4 vCPUs (AMD EPYC).", "Our DFT code, r²SCAN single point, 4 runs (8 atoms): from 11 s (240 k-points, light settings) to 19 s (640 k-points) on 4 vCPUs (AMD EPYC), summing to 60 s.", "Our DFT code, r²SCAN relaxation, 2 runs (8 atoms, 6 steps): 11 s (240 k-points) and 15 s (640 k-points) on 16 vCPUs (AMD EPYC).", "Our DFT code, r²SCAN single point with band energies (8 atoms, 400 k-points, bands at 270 k-points): 14 s on 16 vCPUs (AMD EPYC).", "Our DFT code, r²SCAN single point with density of states (8 atoms, 144 k-points, 1,152-point k-mesh for the density of states): 20 s on 4 vCPUs (AMD EPYC).", "Our DFT code, r²SCAN+SOC single point with density of states (8 atoms, 144 k-points, 1,152-point k-mesh for the density of states): 22 s on 16 vCPUs (AMD EPYC).", "Together these used 23 vCPU-minutes."]}}